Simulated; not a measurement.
{"formula": "NiPt3Al4", "space_group": "R3", "property": "relaxed structure and formation energy", "method": {"name": "r²SCAN", "program": "our DFT code", "known_error": "On alloys and other crystals with few anions or none in our tests, it missed measured formation enthalpies by 0.05 eV per atom and volumes by 1.5% on average. Its competing phases and elements may have used one too. Put on one zero, their energies agreed within 0.13 meV per atom in nine of ten, but about one magnetic run in fifty ended in another state."}, "notes": ["A learned potential took the relaxation's first steps, and DFT finished it. No distortion of lower symmetry was looked for, except any that an order of spins or orbitals brings, so the crystal may be unstable against one.", "The values with spin–orbit coupling rest on a further run, with no atom moved. All the others leave it out. In our tests on six compounds, our DFT code and VASP differed by 0.01 eV per atom on average in the coupling's effect on the formation energy.", "The hull is built from a list of measured and predicted phases of these elements, in the same method. Most of those were relaxed by a learned potential and then loosely by DFT, which in a few left the potential's cell as it was.", "In our tests the cohesive energies of 22 transition metals missed by 0.4 eV per atom on average, and a compound carries its elements' errors in proportion.", "The states at the Fermi level are averaged over about 0.1 eV.", "A label such as Al1 counts that element's sites, in the structure's order.", "The formation energy is relative to ferromagnetic fcc Ni, fcc Pt and fcc Al.", "Our list of phases has no other structure of this formula, so none was compared."], "values": {"formation_energy_eV_per_atom": -0.989, "energy_above_hull_meV_per_atom": 12, "cohesive_energy_eV_per_atom": 5.5, "band_gap_eV": 0.0, "states_at_fermi_level_per_eV_per_atom": 0.17, "unenhanced_sommerfeld_coefficient_mJ_per_K2_per_mol_of_atoms": 0.4, "density_g_per_cm3": 11.17, "volume_Å3_per_atom": 13.97, "magnetic_order": "none", "formation_energy_with_spin_orbit_eV_per_atom": -0.969, "band_gap_with_spin_orbit_eV": 0.0, "states_at_fermi_level_with_spin_orbit_per_eV_per_atom": 0.17, "dimensions_of_bonding": 3, "is_polar": true, "nearest_neighbours_Å": {"Ni–Al": 2.51, "Pt–Al": 2.51}, "neighbours": {"Ni": "7 Al (1 at 2.51, 3 at 2.55 and 3 at 2.60 Å) and 6 Pt at 2.95 Å", "Pt": "7 Al at 2.51 to 2.65 Å, 4 Pt (2 at 2.95 and 2 at 3.02 Å) and 2 Ni at 2.95 Å", "Al1": "1 Ni at 2.51 Å, 6 Pt (3 at 2.58 and 3 at 2.61 Å) and 6 Al (3 at 2.93 and 3 at 3.01 Å)", "Al2": "5 Pt at 2.51 to 2.65 Å, 2 Ni at 2.55 and 2.60 Å and 6 Al at 2.93 to 3.01 Å"}, "lowest_mixture_of_other_formulas": [{"formula": "PtAl", "space_group": "P2_13", "share_of_atoms": 0.75, "formation_energy_eV_per_atom": -1.11, "structure_is_from": "the Materials Project"}, {"formula": "NiAl", "space_group": "Pm-3m", "share_of_atoms": 0.25, "formation_energy_eV_per_atom": -0.676, "structure_is_from": "the Materials Project"}], "energy_above_that_mixture_meV_per_atom": 12}, "structure": {"cell": {"a": 6.816, "c": 8.335}, "sites": [["Ni", "3a", 0, 0, 0], ["Pt", "9b", 0.0337, 0.7625, 0.4667], ["Al", "3a", 0, 0, 0.6992], ["Al", "9b", 0.1039, 0.3938, 0.8993]], "relaxed_in": "r²SCAN", "before_relaxation": {"source": "a calculated one from the Open Quantum Materials Database", "space_group": "R3", "cell": {"a": 6.873, "c": 8.395}, "sites": [["Ni", "3a", 0, 0, 0], ["Pt", "9b", 0.0334, 0.7621, 0.4661], ["Al", "3a", 0, 0, 0.6981], ["Al", "9b", 0.1033, 0.3933, 0.8991]]}}, "notes_on_the_results": {"notes": ["The relaxed crystal is itself among the listed phases, one from OQMD.", "No lower state came from starting with parallel spins.", "Its electrons could fill whole bands, but these overlap the next by at least 1.01 eV."]}, "run_times": {"relaxation_and_ground_state": ["The learned potential PET-OMat, first guess at the structure, which DFT may not use (8 atoms): 10 s on 4 vCPUs (AMD EPYC).", "Our DFT code, r²SCAN single point, 5 runs (8 atoms): from 7 s (81 k-points, spin-polarised) to 21 s (864 k-points) on 4 vCPUs (AMD EPYC), summing to 64 s.", "Our DFT code, r²SCAN relaxation (8 atoms, 432 k-points, 5 steps): 10 s on 16 vCPUs (AMD EPYC).", "Our DFT code, r²SCAN single point with band energies (8 atoms, 432 k-points, bands at 342 k-points): 14 s on 16 vCPUs (AMD EPYC).", "Our DFT code, r²SCAN single point with density of states (8 atoms, 6×6×6 k-mesh, 12×12×12 k-mesh for the density of states): 9 s on 16 vCPUs (AMD EPYC).", "Our DFT code, r²SCAN+SOC single point with density of states (8 atoms, 6×6×6 k-mesh, 12×12×12 k-mesh for the density of states): 28 s on 16 vCPUs (AMD EPYC).", "Together these used 21 vCPU-minutes."]}}